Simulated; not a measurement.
{"formula": "In3GaAs4", "space_group": "P-43m", "property": "point defect", "of": {"defect": "As vacancy"}, "method": {"name": "r²SCAN+rVV10 supercell at one k-point, searched from several starting structures in PBEsol, corrected for its size, and set against HSE06's band edges", "program": "VASP 6.6.1, with our DFT code for the band edges and the permittivity, and pydefect 0.10.1 for the correction", "known_error": "Seven anion vacancies' levels were 0.6 eV from measured ones on average; formation energies were 0.5 eV off for Schottky and Frenkel pairs, nearly all in halides, and a like calculation of neutral oxygen vacancies was 0.8 eV off."}, "notes": ["Charges from +3 to −3 were calculated, in a supercell of 48 atoms whose images lie 10.3 Å apart. There, at one mean-value k-point, away from Γ, VASP relaxed 19 defect structures with PBEsol, and then, with r²SCAN+rVV10, the best at each charge that the defect held. A relaxation stops, often at its first step in the second functional, once it is predicted to gain under 4 meV more in the first or 8 meV in the second, and that gain is counted. One that runs out of steps may have up to 50 meV left. The size correction (after Kumagai and Oba) uses a static permittivity of 14.5, from our DFT code's perturbation theory with r²SCAN. That functional gives this crystal a direct gap of only 0.28 eV, so the permittivity is a rough one, from a coarse k-mesh that avoids the points of high symmetry."], "caution": "Some of these results are doubtful; see the notes after them.", "structure": {"cell": {"a": 5.973}, "sites": [["In", "3c", 0, 0.5, 0.5], ["Ga", "1a", 0, 0, 0], ["As", "4e", 0.2395, 0.2395, 0.2395]], "relaxed_in": "r²SCAN+rVV10", "starting_structure": "an ordered model of a disordered alloy, made by putting other elements into a structure from the Materials Project or the Crystallography Open Database and relaxing it with the learned potential PET-OMat"}, "values": {"host_band_gap_eV": 0.58, "stable_charges": [1, 0], "transition_levels": [{"charges": "+1/0", "above_valence_band_eV": 0.58, "below_conduction_band_eV": 0.0, "kind": "shallow donor"}], "formation_energy_with_fermi_level_at_valence_band_top_eV": {"+3": 1.94, "+2": 2.01, "+1": 1.6, "0": 2.18, "-1": 2.87}, "formation_energy_with_fermi_level_in_mid_gap_eV": 1.89, "growth_for_these_energies": {"favours_the_defect": "most", "chemical_potentials_from_elements_at_0_K_eV": {"As": -0.72}, "in_equilibrium_with": ["the phases into which the crystal would decompose, in its place", "elemental In", "solid GaAs from the Materials Project"]}, "opposite_growth": {"chemical_potentials_from_elements_at_0_K_eV": {"As": 0.0}, "in_equilibrium_with": ["the phases into which the crystal would decompose, in its place", "elemental As"], "adds_to_formation_energy_eV": 0.72}}, "ground_state": {"method": "r²SCAN+rVV10", "program": "our DFT code", "energy_above_hull_meV_per_atom": 15, "magnetic_order": "none"}, "notes_on_the_results": {"notes": ["Aligned by the mean electrostatic potential, HSE06's valence-band top lies 0.14 eV below r²SCAN+rVV10's, and its conduction-band bottom 0.18 eV above r²SCAN+rVV10's, whose gap is 0.26 eV with the supercell's settings. Unless it is said below, a deep level stays put while those edges move, so its depth changes by that edge's shift.", "The level (+1/0) is shallow: no deeper state of its electron was found by a search that began in PBEsol, and a hydrogen-like model with a calculated band mass of 0.052 free-electron masses binds it by under 0.01 eV. No negative state was found to be stable in the gap (though the crossing (+1/−1) lies only 0.05 eV inside the conduction band).", "At a charge of +1, its nearest Ga (at first 2.48 Å away) moves about 0.55 Å outwards, and its 3 nearest In (at first 2.62 Å away) move by up to 0.3 Å outwards and 0.5 Å inwards.", "At a charge of −1 it or the atoms near it can rearrange, but the best such structure that was found misses being stable by 0.11 eV where it comes nearest: its nearest Ga (at first 2.48 Å away) moves about 0.2 Å inwards, and its 3 nearest In (at first 2.62 Å away) move by 0.4 to 0.6 Å inwards.", "These energies put the crystal 15 meV per atom above its competing phases of other formulas, which is within the functional's error, so it is taken as level with them, which narrows the chemical potentials' range or fixes them.", "With the Fermi level at the valence-band top, the formation energy is 4.11 eV at a charge of −2 and 5.37 eV at −3. By these runs those charges are never stable, and in a larger cell the defect may not keep them.", "With so narrow a gap in r²SCAN the bands are far from parabolic, so the band mass is rough, and so is a shallow level's depth.", "The remaining notes are on the crystal's structure and ground state.", "In r²SCAN+rVV10, a gap as narrow as this crystal's is often half the real one, or less."]}, "run_times": {"this_property": ["Our DFT code, r²SCAN single point, 2 runs (8 atoms): 9 s (54 k-points) and 15 s (256 k-points) on 4 vCPUs (Intel Xeon).", "Our DFT code, r²SCAN single point with band energies, 4 runs (8 atoms): from 9 s (5×5×5 k-mesh, bands at 4 k-points) to 16 s (108 k-points, bands at 51 k-points) on 4 vCPUs, summing to 47 s.", "Our DFT code, HSE06 single point with band energies, 2 runs (8 atoms, 5×5×5 k-mesh): 37 s (bands at 1 k-point) and 44 s (bands at 3 k-points) on 16 vCPUs (AMD EPYC).", "Our DFT code, r²SCAN DFPT permittivity and Born charges with their ground state (8 atoms, 54 k-points): 3.3 min on 4 vCPUs (Intel Xeon).", "Our DFT code, r²SCAN DFPT Γ-point phonons with their ground state (8 atoms, 54 k-points): 17 min on 4 vCPUs (Intel Xeon).", "pydefect, finite-size charge corrections, 22 runs: 2 to 3 s each on 4 vCPUs, summing to 46 s.", "Its runs, timed or not, include those on the perfect crystal, and any on an element, but not those behind its hull of competing phases."]}}